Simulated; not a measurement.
{"formula": "SrSe2", "space_group": "C2/c", "property": "relaxed structure and formation energy", "method": {"name": "r²SCAN+rVV10", "program": "dft"}, "notes": ["A learned potential took the relaxation's first steps, and DFT finished it. No distortion of lower symmetry was looked for, except any that an order of spins or orbitals brings, so the crystal may be unstable against one.", "The hull is built from a list of measured and predicted phases of these elements, in the same method. Most of those were relaxed by a learned potential and then loosely by DFT, which in a few left the potential's cell as it was.", "The formation energy is relative to fcc Sr (ferromagnetic in r²SCAN+rVV10, unlike the real metal; the moments lower that metal by about 8 meV per Sr atom) and trigonal Se."], "caution": "Some of these results are doubtful; see the notes after them.", "values": {"formation_energy_eV_per_atom": -1.559, "energy_above_hull_meV_per_atom": 33, "cohesive_energy_eV_per_atom": 4.01, "band_gap_eV": 0.84, "gap_is_direct": false, "least_direct_gap_eV": 0.89, "density_g_per_cm3": 4.72, "volume_Å3_per_atom": 28.8, "magnetic_order": "none", "dimensions_of_bonding": 3, "is_polar": false, "nearest_neighbours_Å": {"Se–Se": 2.43, "Sr–Se": 3.12}, "neighbours": {"Sr": "8 Se at 3.12 to 3.22 Å", "Se": "1 Se at 2.43 Å and 4 Sr at 3.12 to 3.22 Å"}, "lowest_mixture_of_other_formulas": [{"formula": "SrSe", "space_group": "Fm-3m", "share_of_atoms": 0.667, "formation_energy_eV_per_atom": -2.388, "structure_is_from": "the Materials Project"}, {"formula": "Se", "share_of_atoms": 0.333}], "energy_above_that_mixture_meV_per_atom": 33}, "structure": {"cell": {"a": 9.568, "b": 4.716, "c": 8.766, "beta": 119.12}, "sites": [["Sr", "4e", 0, 0.1253, 0.25], ["Se", "8f", 0.156, 0.3774, 0.0311]], "relaxed_in": "r²SCAN+rVV10", "before_relaxation": {"source": "a calculated one from the Alexandria database", "space_group": "C2/c", "cell": {"a": 9.585, "b": 4.786, "c": 8.913, "beta": 118.91}, "sites": [["Sr", "4e", 0, 0.1258, 0.25], ["Se", "8f", 0.1555, 0.3796, 0.0314]]}}, "notes_on_the_results": {"notes": ["Through its 8 Se, Sr shares edges with 10 Sr, and corners with 4 Sr.", "Another structure of this formula, one built by analogy in space group I4/mcm, lies 27 meV per atom below the crystal. That structure has a formation energy of −1.585 eV per atom and 27.3 Å³ per atom, and is listed with 6 atoms in its primitive cell. On its own mesh of k-points, that structure's gap is 1.0 eV in r²SCAN+rVV10.", "The relaxed crystal is itself among the listed phases, one built by analogy with a form of BaSe₂.", "No moments survive from a start with parallel spins.", "The band gap is indirect, from the zone-boundary point k = (0.5, 0.5, −0.5) to the zone-boundary point k = (1, 0, 0). The least direct gap lies at the zone-boundary point k = (0.5, 0.5, −0.5). Here k is in the reciprocal axes of the conventional cell.", "At its size, the gap in r²SCAN+rVV10 is typically 20 to 40% too narrow, by our tests, and can be under half the real one."], "on_the_method": {"known_error": "On compounds with a large volume per atom in our tests, it missed measured formation enthalpies by 0.06 eV per atom and volumes by 1.7% on average. Its competing phases and elements may have used any of our builds. Put on one zero, their energies agreed within 0.13 meV per atom in nine of ten, but about one magnetic run in fifty ended in another state."}}, "run_times": {"relaxation_and_ground_state": ["The learned potential PET-MAD, first guess at the structure, which DFT may not use (6 atoms): 14 s on 4 vCPUs (AMD EPYC).", "r²SCAN+rVV10 single point, 2 runs (6 atoms): 9 s (60 k-points, spin-polarised) and 12 s (240 k-points) on 4 vCPUs (AMD EPYC).", "r²SCAN+rVV10 relaxation (6 atoms, 60 k-points, 7 steps): 11 s on 4 vCPUs (AMD EPYC).", "r²SCAN+rVV10 single point with band energies (6 atoms, 144 k-points, bands at 219 k-points): 8 s on 16 vCPUs (AMD EPYC).", "r²SCAN+rVV10 single point with band energies, 2 runs (6 atoms, 144 k-points): 6 s (bands at 15 k-points) and 11 s (bands at 38 k-points) on 4 vCPUs (AMD EPYC).", "Together these used 6.3 vCPU-minutes."]}}